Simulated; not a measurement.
{"step": "Ru(C2H5)Cp(CO)2* → Ru(C2H5)Cp(CO)* + CO*", "covered_by": "O*, 15 in the cell, or 8.9 a nm²", "abbreviations": {"Cp": "cyclopentadienyl, C5H5"}, "face": "Ru(10-15)", "about": "Part of a network of reactions for the thermal atomic layer deposition of Ru on itself. The slab was cut from the crystal at rev-vdW-DF2's lattice (a = 2.711, c = 4.276 Å), and is 7.2 Å thick, with its lowest 50% of atoms held. It has narrow (0001) terraces, between steps of both close-packed sorts. In rev-vdW-DF2's tests of this slab with Cl, CO and an adatom, a finer k-mesh than the energies' moved an energy of adsorption by up to 0.01 eV (0.6%), a wider cell (where the site was the same) by 0.01 eV (0.6%), and more held layers by 0.13 eV (7.0%), where the percentages are of those energies' mean size.", "method": "Plane-wave PAW DFT in our DFT code. rev-vdW-DF2 made the structures and vibrations, from starts that learned potentials proposed, and r²SCAN+rVV10, optB88-vdW and RPBE are single points on those structures. optB88-vdW is close kin to rev-vdW-DF2, so their agreement shows little. RPBE has no dispersion, so it binds large fragments too weakly, to the slab and to each other. A star marks what is adsorbed. Energies are electronic, with no zero-point energy unless they say so. PET-MAD ran with D3 dispersion. The slab is Ru100, with its lowest 50 atoms held, in a cell of 1.69 nm² by 25 Å, with a dipole correction. Its k-mesh is 2×2 shifted for structures and 2×2 shifted for energies, which are extrapolated from a Gaussian smearing of 0.2 eV. Each energy had a search for lower electronic states. rev-vdW-DF2's also tested for a magnet, and the other methods have spin only where it found one. In a bond or a structure the slab's atoms are marked (s) and the layer's (l), and z is from the slab's highest atom under the layer alone. Atoms count as bonded within 1.22 times the sum of their covalent radii plus 0.1 Å, and hollows of different stacking aren't told apart. Wavenumbers are with the slab held still, so by the reduced mass the stretch of a bond to one of its atoms is too low, by up to about half where that atom is much the lighter. The layer is held still too, so the stretch of a heavy atom's bond to one of its light atoms can be several times too low. The layer's copies are spectators, and whatever the equation names is added to them. Every structure has that same count, which stay whole on the slab but are arranged anew, and its energy is taken against the layer alone, as its own search arranged it, which needn't be the lowest way. What is added can squeeze the spectators into the rest of a small cell, which can cost more than on a wide face at this coverage. Only a metal atom that is added, bare or in a complex, may bond to spectators, and not if one of its ligands is their like. Any other bond to one counts as another species, and so as another step. Whether such a layer would form, or last at a process's temperature, isn't tested here. Each reactant and product is at its lowest found, in a cell of its own with the whole layer. But Ru(C2H5)Cp(CO)2* was sought by landing the free molecule, so a lower form may lie behind a barrier. A path may pass through such a form, and the values still count from the given one.", "the_layer_alone_in_rev-vdW-DF2": {"copies_by_their_bonds": {"O to 3 Ru": 12, "O to 2 Ru": 3}}, "search": "The learned potential PET-MAD began 18 scans and 40 guesses with the bonds half made, tried tops in 64 further arrangements of the spectators, and refined the lowest. DFT tried 3 of its lowest paths, and a lower one may exist. Moves between sites, of the spectators too, are taken to be faster than the step.", "known_errors": ["Against 15 barriers of small molecules on Ru, Rh, Ir and NiAl, derived from measurements (three are those of functionals that match molecular beams, one of them RPBE), the mean absolute error was 0.41 eV (46% of the mean size) in rev-vdW-DF2, 0.50 (55%) in r²SCAN+rVV10, 0.35 (39%) in optB88-vdW and 0.16 (18%) in RPBE. On average rev-vdW-DF2 put the 7 from the gas 0.56 eV (77%) too low, the 5 splittings on the surface 0.29 eV (31%) too low and the 3 recombinations 0.28 eV (22%) too high. In rev-vdW-DF2, 29 differences between them of over 0.2 eV (0.87 on average) were 58% off, and 86% had the right sign. So rev-vdW-DF2 missed our pass mark (0.2 eV and 25%, with differences under 50% off and 85% right in sign). RPBE met it. Trends between faces are barely tested. No measured case had a halogen, a precursor or a large ligand, or was on Mo or a silicide.", "In all 26 whole reactions that were checked against tabulated enthalpies (of metal halides, carbonyls and RuO₄), all four methods put the way from the gaseous precursor to the film too far uphill, by a mean 1.6 to 1.9 eV a molecule (47% to 57% of the mean size). Their spread doesn't show this error, and how it's shared among the steps is unknown.", "That check is of clean faces. Among spectators only two values were checked, water's binding among O on Ru and CO's barrier to burning among O on Rh (with 0.44 of a layer, against the measured 0.5), and the mean absolute error was 0.18 eV (20% of the mean size) in rev-vdW-DF2, 0.33 (37%) in r²SCAN+rVV10, 0.18 (21%) in optB88-vdW and 0.27 (30%) in RPBE. These are too few for a pass.", "A lower arrangement may exist. A fragment that is no step's reactant has seldom had such a start.", "Of 161 random states and tops on covered faces, a search twice as long from another seed found one lower by over 0.1 eV for 29 (18%), by 1.12 eV at most, and only a higher one for 25. It found one for 1 of the 2 that had none.", "In 14 random cases with no spin in the narrower cells, VASP's r²SCAN+rVV10 gave the saddles' heights over their two ends within 0.008 eV of this program's on average (1.0% of their mean size), and 0.04 eV at worst."], "outcome": "The top is a saddle that was converged on DFT's forces, with a negative curvature along its mode. DFT relaxations from its two sides gave the structures before and after it. Those could stop at 0.05 eV/Å, so either may be a shelf and no true minimum.", "top_above_the_reactants_eV": {"covered": {"r²SCAN+rVV10": 0.86, "optB88-vdW": 0.63, "RPBE": 0.62}}, "top_above_the_free_molecule_eV": {"covered": {"r²SCAN+rVV10": -1.27, "optB88-vdW": -1.43, "RPBE": 0.52, "signs": "differ, but only by RPBE's"}, "clean": {"rev-vdW-DF2": -3.19, "r²SCAN+rVV10": -3.74, "optB88-vdW": -3.13, "RPBE": -0.68}}, "rise_of_the_top_from_the_clean_face_eV": {"r²SCAN+rVV10": 2.47, "optB88-vdW": 1.7, "RPBE": 1.21, "signs": "agree"}, "entrance": "PET-MAD pressed the molecule through the layer onto the slab and lifted it off in several ways, and DFT relaxed only the highest point of the lowest one or two, with the height of its centre held and springs that keep its bonds from stretching far, which can raise it. A point whose layer then moved by over 0.8 Å is passed over, so the easiest way in may be lower. It lay 3.8 Å from the slab, and at -0.27 eV against the free molecule in rev-vdW-DF2. So no clear barrier over the gas was seen, but the potential may hide one further in.", "rates": {"about": "By transition-state theory, at kT/h over the highest in free energy of the top and the two sides, with no tunnelling, diffusion or count of equivalent paths. Where two fragments meet, a constant is per site, and is to be multiplied by both coverages. The adsorbate's atoms vibrate harmonically on a rigid slab, with imaginary modes and those under 50 cm⁻¹ raised to that, which understates the entropy of what is loosely bound. They leave out the layer's own vibrations and the entropy of its arrangements. The products apart have no energy here, so no rise to them is counted.", "°C": [200, 300, 400], "forward": {"rev-vdW-DF2_zero_point_change_to_the_top_eV": -0.01, "rev-vdW-DF2_prefactor_over_the_top_at_300_°C_per_s": "3.7e+12", "log10_rate_constant_per_s": {"rev-vdW-DF2": [5.0, 6.4, 7.3], "r²SCAN+rVV10": [3.4, 5.1, 6.2], "optB88-vdW": [5.9, 7.0, 7.9], "RPBE": [6.0, 7.1, 8.0], "range": [2.6, 2.0, 1.8], "range_without_RPBE": [2.5, 1.9, 1.7]}}, "from_the_gas": {"about": "Of an ideal gas that is trapped at every collision, and then either leaves or takes this step, on 15 sites a nm². It assumes a free way to where the path begins, which may be a ready hole in the layer, so the real chance may be orders of magnitude lower.", "collisions_per_site_and_s_at_10_Pa": [5100.0, 4600.0, 4300.0], "log10_chance_per_collision_if_the_way_in_is_free": {"rev-vdW-DF2": [0.0, 0.0, 0.0], "r²SCAN+rVV10": [0.0, 0.0, 0.0], "optB88-vdW": [0.0, 0.0, 0.0], "RPBE": [-12.9, -11.7, -10.9], "range": [12.9, 11.7, 10.9], "range_without_RPBE": [0.0, 0.0, 0.0]}}}, "in_rev-vdW-DF2": {"apart": {"Ru(C2H5)Cp(CO)2*": "Ru to 2 Ru; C to 1 Ru (×2); O to 1 Ru"}, "along_the_path": {"before": {"eV_against_the_top_on_the_structures_mesh": -0.13, "parting_Ru1–C21_Å": 2.04, "bonded": "Ru to 2 Ru; C to 1 Ru (×2)"}, "top": {"eV_against_the_top_on_the_structures_mesh": 0.0, "parting_Ru1–C21_Å": 2.57, "bonded": "Ru to 2 Ru; C to 1 Ru (×2); O to 1 Ru"}, "after": {"eV_against_the_top_on_the_structures_mesh": -0.01, "parting_Ru1–C21_Å": 2.92, "bonded": "Ru to 2 Ru; C to 1 Ru (×2); O to 1 Ru"}}, "at_the_top": {"bonds_to_the_slab_Å": {"Ru1–Ru(s)": [2.63, 2.81], "C19–Ru(s)": [2.08], "O20–Ru(s)": [2.39], "C21–Ru(s)": [1.91]}, "own_bonds_Å": {"Ru1–C2": 2.26, "C2–C5": 1.51, "Ru1–C9": 2.3, "Ru1–C11": 2.23, "C9–C11": 1.43, "Ru1–C13": 2.21, "C11–C13": 1.43, "Ru1–C15": 2.27, "C13–C15": 1.43, "Ru1–C17": 2.32, "C9–C17": 1.43, "C15–C17": 1.42, "Ru1–C19": 1.92, "C19–O20": 1.21, "C21–O22": 1.16}, "bader_charge_e": 0.1, "bader_charges_e": {"Ru1": 0.62, "C2": -0.11, "C5": 0.01, "C9": -0.08, "C11": -0.08, "C13": -0.08, "C15": -0.07, "C17": -0.07, "C19": 0.65, "O20": -1.08, "C21": 0.81, "O22": -1.07}, "work_function_eV": {"the_layer_alone": 5.91, "with_it": 5.39}, "wavenumbers_cm-1": "85i 45 64 69 82 96 117 123 131 146 174 197 211 243 268 291 318 324 347 396 402 451 463 469 502 553 571 689 798 814 816 851 864 924 932 936 945 998 1002 1017 1048 1058 1112 1150 1239 1247 1337 1350 1361 1405 1413 1425 1426 1440 1646 1901 2907 2984 2997 3047 3065 3105 3146 3150 3155 3165", "to_the_nearest_spectators_Å": ["H6–O(l) 2.06", "H12–O(l) 2.11", "H10–O(l) 2.33"], "structure_Å": "Ru1 0.00 0.00 2.08; C2 -1.07 -1.44 3.46; H3 -0.35 -1.58 4.27; H4 -1.91 -0.82 3.81; C5 -1.55 -2.77 2.94; H6 -2.26 -2.68 2.11; H7 -0.74 -3.44 2.64; H8 -2.09 -3.27 3.76; C9 1.10 2.01 2.30; H10 1.31 2.72 1.51; C11 1.94 0.92 2.70; H12 2.89 0.66 2.24; C13 1.33 0.29 3.82; H14 1.74 -0.57 4.37; C15 0.12 0.99 4.12; H16 -0.57 0.76 4.93; C17 -0.03 2.04 3.18; H18 -0.86 2.74 3.12; C19 0.86 -1.64 1.57; O20 1.61 -2.53 1.89; C21 -2.44 0.17 1.30; O22 -3.31 -0.17 2.00; Ru(s) -0.15 -1.27 -0.21; Ru(s) -1.46 1.03 -0.09; Ru(s) 1.12 -3.68 -0.15; O(l) -3.03 -2.78 0.20; O(l) 4.64 1.38 1.31; O(l) 3.40 3.74 1.31"}}, "notes": ["Ru(C2H5)Cp(CO)2* is bound differently on the clean face (Ru to 4 Ru; C to 1 Ru (×4); O to 1 Ru (×2); C to 3 Ru), so the two faces' values are of unlike states."], "run_times": ["a search for a fragment's layers with the learned potential PET-MAD (140 atoms): 4,876 s on 16 vCPUs (AMD EPYC).", "anneals by molecular dynamics, and relaxations with a learned potential, and not DFT (115 atoms): 141 s on one shared H100.", "relaxations with a learned potential, and not DFT (115 atoms): 2 s on one shared H100.", "rev-vdW-DF2 relaxation of a slab in our DFT code, 5 runs (115 atoms): 169 to 586 s each on 16 vCPUs (AMD EPYC, Intel Xeon).", "rev-vdW-DF2 single point on a slab in our DFT code, with a search for lower electronic states, 4 runs (115 to 137 atoms): 98 to 1,432 s each on 16 vCPUs (AMD EPYC, Intel Xeon).", "a search for a fragment's poses with the learned potential PET-MAD (122 atoms): 2,779 s on 16 vCPUs (AMD EPYC).", "a search for a step's saddles with the learned potential PET-MAD, 2 runs (122 to 137 atoms): 951 to 2,886 s each on 16 vCPUs (AMD EPYC, Intel Xeon).", "a search for a fragment's poses among spectators with the learned potential PET-MAD (137 atoms): 2,905 s on 16 vCPUs (Intel Xeon).", "rev-vdW-DF2 search for a saddle and its ends in our DFT code, with the learned potential PET-MAD choosing the steps (137 atoms): 2,295 s on 16 vCPUs (Intel Xeon).", "r²SCAN+rVV10 single point on a slab in our DFT code, with a search for lower electronic states, 2 runs (115 to 137 atoms): 423 to 477 s each on 16 vCPUs (AMD EPYC).", "optB88-vdW single point on a slab in our DFT code, with a search for lower electronic states, 2 runs (115 to 137 atoms): 102 s each on 16 vCPUs (AMD EPYC).", "RPBE single point on a slab in our DFT code, with a search for lower electronic states, 2 runs (115 to 137 atoms): 58 to 75 s each on 16 vCPUs (AMD EPYC).", "rev-vdW-DF2 force constants of an adsorbate by finite differences in our DFT code, 4 runs (137 atoms): 1,314 to 5,011 s each on 16 vCPUs (AMD EPYC, Intel Xeon)."]}